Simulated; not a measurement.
{"subject": "A substitution in water: the Si–O bond of C[Si](C)(C)O[Si](C)(C)[O:2][Si:1](C)(C)C, attacked in water by H₃O⁺ (hydrolysis), with 3 further water molecules", "context": "The etchant is met in acid baths. Clusters and etchants are crossed systematically, so this needn't be a workable etch, and one step's rate isn't a film's etch rate.", "cluster_smiles": "C[Si](C)(C)O[Si](C)(C)[O:2][Si:1](C)(C)C", "etchant_smiles": "[OH3+:3]", "numbered_atoms": "1 is the centre, 2 leaves it, and 3 or an atom like it attacks. Protons on N, O, S and halogens are free to move, so the names are of the starting forms.", "total_charge": 1, "method": {"search": "A learned potential (OrbMol-v2), with a correction for the solvent that we fitted to DFT, searched at random for the complexes, intermediates and saddles, with protons passing directly or by way of the other molecules. It kept only paths on which the named etchant breaks the named bond, though a water may bind the centre too, and which leave the cluster's other bonds whole. So an attack by another of the molecules, on another bond or on a capping group may be faster. Most of that search ran on a quicker network that we taught to copy the potential, which then refined the lowest. All structures are closed shells, so no path by way of radicals, or of the solid's own electrons and holes, was searched.", "structures_and_vibrations": "B3LYP-D4 in PySCF, in a C-PCM continuum of water with SMD's radii (but at least 2 Å for metals), then converged the lowest candidates, followed each saddle downhill to both its ends by relaxations in short steps, and gave the vibrations, by differences of its forces. Its basis is def2-SVP on H to F, and def2-TZVP on heavier atoms without the main groups' f functions, with diffuse functions on N, chalcogens and halogens. Every structure, vibration and energy here is from DFT or beyond. ", "energies": "Final energies are single points by PySCF, in the def2-TZVPD basis with density fitting, in SMD's continuum of water at 25 °C, with SMD18's radii for Br and I and at least 2 Å for each metal. Elements past Kr have def2's scalar-relativistic core potentials, and there is no other relativity, no spin–orbit coupling and no counterpoise correction. The second continuum is C-PCM, with 1.2 times the van der Waals radii (1.32 Å for H, and at least 2.4 Å for metals) and no surface tensions. The values in a vacuum are on the same structures. There most ions with two or more negative charges don't bind their last electrons, which only the basis holds in.", "charges_and_bond_orders": "Charges, Wiberg's bond orders (both in intrinsic atomic orbitals) and frontier levels are ωB97M-V's in SMD. Atoms are numbered by their lines in that point's own structure, and angles are in degrees.", "free_energies": "A free energy adds to each method's energy the zero-point and thermal terms of a rigid rotor and harmonic oscillator, with Grimme's free-rotor entropy for soft modes, at 1 mol/L. Each state is the lowest arrangement that was found for it, with no symmetry number or entropy of conformers, so values are for one bond. Changes of conformer and of hydrogen bonds, the moves of protons away from an intermediate's centre or within the reactants' and products' complexes, and a metal's uptake of water are all taken to be fast.", "barriers_and_rates": "The barrier is the largest rise in free energy along the path, from the separate reactants, their complex, or any intermediate that is reached before that rise's top. B3LYP-D4, with estimated thermal terms, judges which minima off the path are so reached. But where such a minimum seemed deep enough to raise the barrier, and its way in lay within about 30 kJ/mol of that top, ωB97M-V at 25 °C settles it for all methods. Every method's barrier is along the path that is lowest by ωB97M-V, which needn't be its own lowest. Rates are Eyring's, with no tunnelling or recrossing. The continuum is that of pure water at 25 °C at every temperature, which is a rough stand-in for a hot or concentrated bath, and its own entropy is counted in the energy. Bringing molecules together costs a gas's entropy here, so a barrier from the separate reactants probably grows too fast with temperature, by roughly 15 kJ/mol in 100 K, and these rates give no reliable activation energy."}, "known_errors": "These calculations missed their check against measurements, in every method. On 31 measured rates of molecules in water, ωB97M-V's barriers are 13 kJ/mol (17%) off on average, which is over a hundredfold in rate. It orders 49 of 53 clearly different pairs of molecules' rates rightly, but its differences are about as far off as the measured ones are large. Against 19 etch rates of Si, Ge and their compounds, each taken as one site's barrier, it's 27 kJ/mol (30%) off, and orders only 16 of 21 clear pairs rightly, so it doesn't predict selectivities. Its 22 activation energies are 30 kJ/mol (51%) too low on average. No molecule tested an oxidation, fluoride's attack on Si, or any bond of Si or Ge but Si–O, and nothing tested HfO₂, ZrO₂, a low-k film or any III–V compound but AlN. For Si–O bonds, ωB97M-V's barriers are 13 kJ/mol (19%) too high on average for four methylsiloxanes with H₃O⁺ and OH⁻, but 30 (30%) too low against six etch rates of silica. H₃O⁺ has to stay beside the bond, and one of its own few waters attacks, so its barrier is probably higher than in a bath. Water's own path also runs in such a bath, so a barrier above water's doesn't mean that this etchant slows the step. In our own tests, three new searches in place of the one, with an earlier and less thorough way of following them up, moved 102 barriers by 4 kJ/mol (6%) on average, 13 of them by over 10, and by at most 26. Converging and vibrating the structures again in a triple-zeta basis on every atom moved 21 smaller cases' barriers by 1.2 kJ/mol (1.4%) on average, and by at most 4. The forces leave out the grid's response. Adding it, on a finer grid, moved 34 structures' free energies by 0.3 kJ/mol on average (0.4% of a typical barrier), and by at most 3.", "separate_reactants": {"about": "The zero of every level is the cluster alone at 1 mol/L, and the etchant together with its waters at 1 mol/L, each in the continuum.", "cluster": {"centre": "Si10", "centre's_charge": 1.59, "centre's_neighbours": [{"atoms": "Si10–O9", "group": "O(Si), which leaves", "length_ang": 1.665, "bond_order": 0.72, "charge": -1.0, "hydrogen_bonds_accepted": 0}, {"atoms": "Si10–C11", "group": "CH₃", "length_ang": 1.868, "bond_order": 0.82, "charge": -0.91, "angle_from_the_leaving_atom": 109}, {"atoms": "Si10–C12", "group": "CH₃", "length_ang": 1.864, "bond_order": 0.83, "charge": -0.91, "angle_from_the_leaving_atom": 107}, {"atoms": "Si10–C13", "group": "CH₃", "length_ang": 1.867, "bond_order": 0.82, "charge": -0.91, "angle_from_the_leaving_atom": 108}], "highest_filled_eV": -9.919, "lowest_empty_eV": 0.981}, "etchant_with_its_waters": {"molecules": "H₃O⁺ + 3 H₂O", "highest_filled_eV": -12.24, "imaginary_modes_counted_as_real_per_cm": ["30i"]}}, "mechanism": "direct: no adduct of the new group was found to lie on the path", "lowest_path_found": [{"point": "the reactants' complex", "molecules": "Si₃C₈H₂₄O₂ + H₃O⁺ + 3 H₂O", "free_energy_at_25_C_kJ_per_mol": {"ωB97M-V": 24.4, "PBE0-D3(BJ)": 18.4, "r²SCAN-D4": 20.5, "LC-ωPBE-D3(BJ)": 22.7, "ωB97M-V in C-PCM": 32.7}, "energy_without_thermal_terms_by_ωB97M-V_kJ_per_mol": -48.4, "centre": "Si10", "centre's_charge": 1.57, "centre's_neighbours": [{"atoms": "Si10–O9", "group": "O(Si), which leaves", "length_ang": 1.685, "bond_order": 0.69, "charge": -0.97, "hydrogen_bonds_accepted": 1}, {"atoms": "Si10–C11", "group": "CH₃", "length_ang": 1.863, "bond_order": 0.85, "charge": -0.9, "angle_from_the_leaving_atom": 106}, {"atoms": "Si10–C12", "group": "CH₃", "length_ang": 1.864, "bond_order": 0.83, "charge": -0.9, "angle_from_the_leaving_atom": 109}, {"atoms": "Si10–C13", "group": "CH₃", "length_ang": 1.864, "bond_order": 0.83, "charge": -0.9, "angle_from_the_leaving_atom": 109}]}, {"point": "saddle 1", "what": "Between the two ends of its descents, Si10–O15 forms and Si10–O9 breaks.", "unstable_mode_per_cm": "71i", "that_mode_mostly_changes": ["Si10–O15"], "free_energy_at_25_C_kJ_per_mol": {"ωB97M-V": 84.2, "PBE0-D3(BJ)": 92.1, "r²SCAN-D4": 94.7, "LC-ωPBE-D3(BJ)": 89.0, "ωB97M-V in C-PCM": 86.1}, "energy_without_thermal_terms_by_ωB97M-V_kJ_per_mol": 27.8, "centre": "Si10", "centre's_charge": 1.51, "centre's_neighbours": [{"atoms": "Si10–O9", "group": "OH(Si), which leaves", "length_ang": 1.862, "bond_order": 0.46, "charge": -0.82, "hydrogen_bonds_accepted": 0}, {"atoms": "Si10–C11", "group": "CH₃", "length_ang": 1.867, "bond_order": 0.87, "charge": -0.87, "angle_from_the_leaving_atom": 99}, {"atoms": "Si10–C12", "group": "CH₃", "length_ang": 1.867, "bond_order": 0.87, "charge": -0.88, "angle_from_the_leaving_atom": 98}, {"atoms": "Si10–C13", "group": "CH₃", "length_ang": 1.864, "bond_order": 0.88, "charge": -0.88, "angle_from_the_leaving_atom": 95}, {"atoms": "Si10–O15", "group": "OH₂", "length_ang": 2.434, "bond_order": 0.17, "charge": -0.78, "hydrogen_bonds_accepted": 0, "angle_from_the_leaving_atom": 179}]}, {"point": "the products' complex", "molecules": "Si₂C₅H₁₆O₂ + SiC₃H₁₀O + H₃O⁺ + 2 H₂O", "energy_without_thermal_terms_by_ωB97M-V_kJ_per_mol": -30.1, "centre": "Si10", "centre's_charge": 1.58, "centre's_neighbours": [{"atoms": "Si10–O9", "group": "OH(Si), which leaves", "length_ang": 5.748, "bond_order": 0, "charge": -0.87, "hydrogen_bonds_accepted": 1}, {"atoms": "Si10–C11", "group": "CH₃", "length_ang": 1.863, "bond_order": 0.83, "charge": -0.91}, {"atoms": "Si10–C12", "group": "CH₃", "length_ang": 1.864, "bond_order": 0.84, "charge": -0.91}, {"atoms": "Si10–C13", "group": "CH₃", "length_ang": 1.863, "bond_order": 0.84, "charge": -0.9}, {"atoms": "Si10–O15", "group": "OH", "length_ang": 1.692, "bond_order": 0.69, "charge": -0.84, "hydrogen_bonds_accepted": 1}]}], "barrier": {"range_over_the_methods_kJ_per_mol": 10.5, "that_range_as_percent_of_ωB97M-V's_barrier": 12, "by_ωB97M-V_it_runs": "from the separate reactants to saddle 1", "its_parts_by_ωB97M-V_kJ_per_mol": {"energy_in_a_vacuum": -25.3, "the_continuum": 53.1, "zero_point_energy": 6.8, "thermal_enthalpy": 3.2, "minus_T_times_entropy": 46.3}, "the_same_rise_by_the_structures'_B3LYP-D4_kJ_per_mol": 94.3}, "rates": [{"celsius": 25, "barrier_by_ωB97M-V_kJ_per_mol": 84.2, "log10_of_the_rate_per_second_with_1_mol_per_L_of_etchant": {"ωB97M-V": -2.0, "PBE0-D3(BJ)": -3.3, "r²SCAN-D4": -3.8, "LC-ωPBE-D3(BJ)": -2.8, "ωB97M-V in C-PCM": -2.3}, "log10_of_the_dilute_rate_constant_from_the_separate_reactants_by_ωB97M-V_L_per_mol_s": -2.0}, {"celsius": 80, "barrier_by_ωB97M-V_kJ_per_mol": 93.1, "log10_of_the_rate_per_second_with_1_mol_per_L_of_etchant": {"ωB97M-V": -0.9, "PBE0-D3(BJ)": -2.1, "r²SCAN-D4": -2.5, "LC-ωPBE-D3(BJ)": -1.6, "ωB97M-V in C-PCM": -1.2}}, {"celsius": 160, "barrier_by_ωB97M-V_kJ_per_mol": 105.8, "log10_of_the_rate_per_second_with_1_mol_per_L_of_etchant": {"ωB97M-V": 0.2, "PBE0-D3(BJ)": -0.8, "r²SCAN-D4": -1.1, "LC-ωPBE-D3(BJ)": -0.4, "ωB97M-V in C-PCM": 0.0}}], "net_reaction": {"about": "That bond's reaction with the neutral reagent, between separate molecules in the continuum with no explicit water, each at 1 mol/L but for water, which is pure. Against eight measured equilibria, ωB97M-V's net reactions are 28 kJ/mol (109%) too favourable for the four in which HF replaces a borate's OH, and 6 (47%) off on average for the rest.", "smiles": "C[Si](C)(C)O[Si](C)(C)O[Si](C)(C)C + O >> C[Si](C)(C)O + C[Si](C)(C)O[Si](C)(C)O", "free_energy_at_25_C_kJ_per_mol": {"ωB97M-V": 5.6, "PBE0-D3(BJ)": 6.9, "r²SCAN-D4": 3.1, "LC-ωPBE-D3(BJ)": 10.5, "ωB97M-V in C-PCM": 3.9}, "energy_without_thermal_terms_by_ωB97M-V_kJ_per_mol": 31.9}, "other_saddles_or_held_points": {"about": "These are the structures' own B3LYP-D4 energies, with no thermal terms, above the reactants' complex. None is on the paths above.", "list": [{"between": ["the reactants' complex", "an adduct"], "is_a_saddle": true, "energy_kJ_per_mol": 88.3, "changing_bonds_ang": ["Si–O 2.42"]}]}, "starts_in_the_search": 10460, "series": ["C[Si](C)(C)O[Si](C)(C)[O:2][Si:1](C)(C)C with each etchant"], "structures_ang": {"the separate cluster": ["C -0.193 -1.838 -2.923", "Si -1.304 -1.093 -1.624", "C -2.968 -1.939 -1.605", "C -1.513 0.743 -1.899", "O -0.576 -1.351 -0.150", "Si -0.479 -0.667 1.346", "C -2.182 -0.435 2.049", "C 0.596 -1.761 2.392", "O 0.206 0.825 1.206", "Si 1.629 1.539 0.719", "C 2.408 0.514 -0.635", "C 1.203 3.245 0.100", "C 2.765 1.631 2.197", "H -0.043 -2.916 -2.744", "H -0.634 -1.719 -3.927", "H 0.795 -1.349 -2.923", "H -2.860 -3.020 -1.415", "H -3.612 -1.517 -0.816", "H -3.485 -1.812 -2.571", "H -2.123 1.197 -1.101", "H -2.019 0.931 -2.861", "H -0.540 1.257 -1.920", "H -2.704 -1.402 2.133", "H -2.785 0.224 1.402", "H -2.136 0.019 3.053", "H 1.593 -1.878 1.938", "H 0.150 -2.764 2.502", "H 0.727 -1.332 3.399", "H 2.608 -0.514 -0.290", "H 1.754 0.456 -1.519", "H 3.367 0.960 -0.948", "H 0.518 3.192 -0.762", "H 0.715 3.841 0.890", "H 2.112 3.782 -0.218", "H 2.993 0.623 2.581", "H 2.303 2.210 3.014", "H 3.718 2.118 1.931"], "the reactants' complex": ["C 3.102 0.158 -2.161", "Si 1.745 1.405 -1.887", "C 2.236 2.636 -0.576", "C 1.287 2.264 -3.477", "O 0.405 0.539 -1.357", "Si -1.160 0.802 -0.876", "C -2.282 -0.126 -2.021", "C -1.543 2.614 -0.819", "O -1.298 0.140 0.639", "Si -0.421 0.192 2.077", "C -1.425 -0.741 3.338", "C -0.206 1.975 2.579", "C 1.232 -0.626 1.810", "O -2.929 -2.078 0.575", "O -0.877 -3.534 0.105", "O 0.293 -4.075 2.354", "O 0.765 -2.219 -1.345", "H 2.820 -0.582 -2.928", "H 4.018 0.669 -2.501", "H 3.339 -0.383 -1.231", "H 2.463 2.129 0.375", "H 3.137 3.186 -0.895", "H 1.436 3.370 -0.392", "H 0.957 1.535 -4.236", "H 2.153 2.813 -3.885", "H 0.471 2.987 -3.318", "H -3.334 -0.039 -1.706", "H -2.020 -1.195 -2.060", "H -2.193 0.286 -3.039", "H -0.875 3.152 -0.130", "H -2.581 2.765 -0.479", "H -1.444 3.064 -1.821", "H -2.437 -0.315 3.440", "H -1.525 -1.804 3.068", "H -0.933 -0.687 4.323", "H -1.180 2.478 2.692", "H 0.324 2.033 3.544", "H 0.385 2.530 1.834", "H 1.768 -0.714 2.771", "H 1.109 -1.637 1.394", "H 1.863 -0.045 1.121", "H -2.471 -1.207 0.653", "H -1.721 -2.977 0.299", "H -3.287 -2.259 1.459", "H -0.234 -2.974 -0.475", "H -0.422 -3.736 0.993", "H -0.183 -4.752 2.862", "H 0.310 -3.293 2.931", "H 0.670 -1.238 -1.346", "H 0.692 -2.485 -2.274"], "saddle 1": ["C -1.761 4.032 0.501", "Si -0.965 2.458 1.107", "C -2.197 1.364 1.974", "C 0.496 2.828 2.206", "O -0.426 1.622 -0.233", "Si 0.646 1.494 -1.440", "C 2.298 2.207 -1.023", "C -0.041 2.076 -3.052", "O 0.855 -0.211 -1.588", "Si 0.199 -1.597 -0.531", "C 0.918 -1.061 1.107", "C -1.619 -1.365 -0.884", "C 1.109 -2.938 -1.452", "O -2.556 -2.405 2.620", "O -0.703 -3.419 0.808", "O 2.198 -0.779 -3.703", "O 1.412 -4.644 2.134", "H -1.035 4.648 -0.055", "H -2.139 4.631 1.346", "H -2.608 3.812 -0.169", "H -1.704 0.456 2.358", "H -3.007 1.057 1.293", "H -2.649 1.894 2.829", "H 1.002 1.900 2.515", "H 0.167 3.359 3.115", "H 1.232 3.464 1.687", "H 2.681 1.787 -0.081", "H 3.023 1.989 -1.824", "H 2.228 3.302 -0.914", "H -1.006 1.590 -3.265", "H -0.199 3.167 -3.025", "H 0.654 1.852 -3.877", "H 0.121 -0.839 1.831", "H 1.551 -0.167 1.008", "H 1.537 -1.869 1.526", "H -2.147 -1.010 0.014", "H -1.781 -0.633 -1.688", "H -2.072 -2.320 -1.188", "H 0.977 -3.921 -0.981", "H 0.748 -3.001 -2.491", "H 2.186 -2.710 -1.484", "H 1.396 -0.485 -2.415", "H -3.398 -2.887 2.586", "H -2.781 -1.503 2.341", "H 0.011 -3.852 1.328", "H -1.346 -3.077 1.470", "H 2.302 0.005 -4.267", "H 3.103 -1.066 -3.499", "H 1.934 -3.968 2.596", "H 1.154 -5.269 2.830"], "the products' complex": ["C 0.124 -2.908 1.147", "Si 1.648 -1.865 0.916", "C 2.882 -2.702 -0.205", "C 2.406 -1.421 2.558", "O 1.154 -0.439 0.156", "Si 1.909 0.796 -0.659", "C 0.709 2.177 -0.907", "C 3.467 1.275 0.222", "O 2.281 0.244 -2.198", "Si -2.347 0.476 1.203", "C -3.604 -0.749 1.825", "C -3.179 1.997 0.519", "C -1.091 0.896 2.513", "O -2.519 2.530 -3.003", "O -1.528 -0.258 -0.083", "O -1.970 0.028 -2.556", "O 0.199 -0.578 -3.762", "H 0.404 -3.873 1.603", "H -0.374 -3.116 0.187", "H -0.602 -2.417 1.814", "H 2.430 -2.936 -1.183", "H 3.233 -3.646 0.245", "H 3.764 -2.063 -0.378", "H 1.687 -0.860 3.178", "H 2.690 -2.335 3.107", "H 3.309 -0.804 2.433", "H 1.208 3.021 -1.411", "H -0.144 1.862 -1.525", "H 0.322 2.533 0.059", "H 4.171 0.430 0.282", "H 3.244 1.608 1.248", "H 3.967 2.102 -0.309", "H -4.200 -0.314 2.645", "H -3.111 -1.659 2.205", "H -4.298 -1.044 1.021", "H -3.777 2.498 1.299", "H -3.856 1.736 -0.311", "H -2.434 2.717 0.143", "H -1.588 1.376 3.373", "H -0.329 1.592 2.129", "H -0.578 -0.008 2.879", "H -2.488 3.015 -2.163", "H -1.094 -0.221 -3.039", "H -1.855 2.962 -3.565", "H 3.018 -0.380 -2.289", "H -0.547 -0.355 0.008", "H -2.163 1.009 -2.738", "H -1.811 -0.082 -1.539", "H 0.282 -1.538 -3.878", "H 0.981 -0.309 -3.216"]}, "run_times": ["search by a learned potential (OrbMol-v2) plus a model of solvation (50 atoms): 1,555 s on 32 vCPUs (AMD EPYC).", "convergence of saddles, with the descents to their ends, by B3LYP-D4 in C-PCM water, in PySCF, 3 runs (50 atoms): 2,503 to 9,706 s each on 16 vCPUs (AMD EPYC, Intel Xeon).", "relaxation of the lowest candidates by B3LYP-D4 in C-PCM water, in PySCF, 3 runs (37 to 50 atoms): 612 to 1,837 s each on 16 vCPUs (AMD EPYC).", "vibrations by B3LYP-D4 in C-PCM water, in PySCF, 7 runs (37 to 50 atoms): 1,001 to 3,071 s each on 32 vCPUs (AMD EPYC, Intel Xeon).", "search by a learned potential (OrbMol-v2) plus a model of solvation, 4 runs (13 to 37 atoms): 20 to 1,036 s each on 16 vCPUs (AMD EPYC, Intel Xeon).", "relaxation of the lowest candidates by B3LYP-D4 in C-PCM water, in PySCF, 3 runs (3 to 15 atoms): 17 to 107 s each on 4 vCPUs (AMD EPYC).", "vibrations by B3LYP-D4 in C-PCM water, in PySCF, 3 runs (3 to 15 atoms): 7 to 264 s each on 4 vCPUs (AMD EPYC, Intel Xeon).", "search by a learned potential (OrbMol-v2) plus a model of solvation (3 atoms): 10 s on 4 vCPUs (AMD EPYC).", "relaxation of the lowest candidates by B3LYP-D4 in C-PCM water, in PySCF (25 atoms): 216 s on 8 vCPUs (AMD EPYC).", "vibrations by B3LYP-D4 in C-PCM water, in PySCF (25 atoms): 463 s on 16 vCPUs (AMD EPYC).", "def2-TZVPD single points in PySCF, in four functionals in SMD water, and in ωB97M-V also in C-PCM and a vacuum, 3 runs (50 atoms): 1,099 to 1,564 s each on 16 vCPUs (AMD EPYC, Intel Xeon).", "def2-TZVPD single points in PySCF, in four functionals in SMD water, and in ωB97M-V also in C-PCM and a vacuum (37 atoms): 1,189 s on 8 vCPUs (AMD EPYC).", "def2-TZVPD single points in PySCF, in four functionals in SMD water, and in ωB97M-V also in C-PCM and a vacuum, 4 runs (3 to 25 atoms): 18 to 524 s each on 4 vCPUs (AMD EPYC)."]}